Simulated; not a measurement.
{"material": "amorphous SiO₂/largely crystalline HfO₂ with an oxide layer of 50% Mo and 50% Ti", "family": "dipole layers between amorphous silica and largely crystalline hafnia", "design": {"dopant": "Mo", "codopant": "Ti", "share": 50}, "added_cations_1e14_per_cm2": {"Mo": 3.63, "Ti": 3.63}, "method": "Learned potentials made this structure. NEP89 quenched the two films, and PET-MAD relaxed them, and then, with every mass set to 25 u, melted the middle of the stack at 5000 K, held it at 3200 K for 4.5 ps, cooled it to 1400 K in 9 ps and then to 100 K, and relaxed it. r²SCAN at 500 eV (PAW, Γ point, dipole correction) then relaxed it for up to 12 steps, towards 0.12 eV/Å. Atoms tagged 0 stayed where the potentials put them, and those tagged 2 moved as one body. The undoped stacks' and crystalline oxides' values were calculated beforehand in the DFT code, with the same PAW files. A threshold shift is the vacuum step of a blank, which is the same stack with a layer of HfO₂, less this stack's.", "check_against_measurements": "This method missed its check: for six elements, differences between mean shifts were 0.32 V off, where 0.25 was allowed and predicting no change gives 0.44. That supports a large change's direction, and not its size. The other quantities are unchecked. No measured shift was compared for Mo. Measured with Ti alone, in other stacks: about +0.25 V for 1 nm of its oxide (Maeng et al., Applied Physics Letters 96, 082905, 2010).", "limits": "There is no silicon channel, gate metal or fixed charge, and the layer was put at the interface by hand. The potentials have no explicit long-range electrostatics. PET-MAD's energies favour large dipoles more than r²SCAN's do, so it probably exaggerates differences between layers. The slab's free faces can set its gap. The melt's height is fixed by an assumed volume for each oxide, which the added thickness mostly repeats.", "note": "This is one small glass. Its step scatters from glass to glass by 0.6 to 1.2 V, depending on the layer, so only the mean of many is a prediction. A state's shares are as the DFT code divides it among the atoms, and another division would give other shares.", "zero_of_the_shifts": "The blank only adds HfO₂ to HfO₂, which should shift nothing, yet its vacuum step lies 0.26 ± 0.05 V from that of the stack with no layer, for an unknown cause. So the zero of these shifts is unsure by about that much, and those from the blank were mostly more negative than the measured ones.", "threshold_shift_of_all_cells_V": {"mean": -0.268, "standard_error": 0.067, "cells": 127, "mean_from_the_stack_with_no_layer": -0.002}, "r2SCAN": {"vacuum_step_hafnia_less_silica_eV": -0.522, "slab_gap_eV": 2.483, "highest_filled_state_shares": {"O": 0.93, "Si": 0.01, "Hf": 0.03, "Mo": 0.0, "Ti": 0.03}, "lowest_empty_state_shares": {"O": 0.34, "Si": 0.0, "Hf": 0.02, "Mo": 0.51, "Ti": 0.13}, "threshold_shift_V": -0.997, "largest_force_left_eV_per_angstrom": 1.245, "dopants": {"Mo": {"effective_coordination_number": 3.92, "oxygen_bond_angstrom": 1.786, "share_of_its_oxygens_on_Si": 0.17, "share_of_its_oxygens_on_Hf": 0.28}, "Ti": {"effective_coordination_number": 4.07, "oxygen_bond_angstrom": 1.856, "share_of_its_oxygens_on_Si": 0.31, "share_of_its_oxygens_on_Hf": 0.38}}, "Si_O_Si_bridges": 44, "oxygens_on_one_Si": 8, "O_O_bonds": 0}, "structure_from_the_learned_potentials": {"cell_angstrom": [10.5, 10.5, 30.0], "elements": "O Si O Si O O O Si O O Si Si O O Si Si O Si O Si O O O O O O Si O O Si Si O Si O O O O O O O O O Si O Si Si Si Si O O O O O O O O Si Si O O O O Si Si O O Si O O O O Si O O Hf O Hf O O O O O O O Hf Hf O Hf O O O O O O O O O O O Hf O Hf O O O Hf Hf O Hf O Hf O O O O Hf O O O O O Hf Hf Hf O Hf O Hf O O O O O Hf Hf O Hf Hf Hf O Hf O Hf O Mo O Mo Ti O O Ti Ti Ti O O O O O O Mo O O O O O O Mo O O O O O", "tags": "1001101011100111000101100011100111001000000110010111100010001011001111101211211111111112221221112222222121112221222121212221111122212112222111221111111111111111111111111111", "positions_angstrom": [[5.75, 1.776, 12.289], [8.084, 5.656, 6.636], [2.458, 1.23, 7.832], [1.55, 0.772, 12.093], [4.366, 6.171, 9.926], [4.621, 7.228, 5.541], [2.534, 3.195, 9.832], [8.967, 0.831, 7.221], [4.719, 9.284, 17.334], [5.742, 8.257, 10.538], [2.007, 3.368, 11.342], [7.81, 8.662, 6.838], [7.625, 8.585, 8.471], [8.456, 6.919, 10.588], [2.423, 6.415, 12.091], [6.576, 9.213, 9.588], [8.011, 5.58, 8.265], [2.859, 3.557, 5.803], [8.404, 7.239, 6.309], [7.849, 6.822, 12.097], [5.014, 1.647, 7.279], [7.204, 10.369, 10.839], [0.422, 3.166, 11.3], [6.356, 9.006, 6.206], [0.539, 3.223, 8.001], [4.599, 8.04, 8.005], [6.797, 1.602, 11.124], [9.042, 4.483, 10.349], [7.753, 8.397, 12.462], [5.016, 5.669, 5.955], [3.93, 6.607, 8.431], [9.624, 9.598, 10.884], [1.232, 7.376, 9.272], [2.444, 4.781, 11.994], [9.648, 1.973, 6.272], [4.716, 5.544, 7.533], [1.144, 0.659, 10.506], [10.43, 6.488, 8.989], [6.643, 5.344, 5.871], [5.637, 10.237, 8.794], [2.336, 6.854, 8.189], [2.965, 3.714, 7.415], [6.07, 1.26, 8.426], [8.315, 2.14, 11.132], [5.121, 6.887, 11.169], [10.417, 3.417, 6.482], [4.815, 8.59, 6.475], [9.946, 0.401, 14.334], [9.85, 0.458, 8.515], [8.782, 2.556, 17.602], [8.612, 0.178, 13.239], [2.248, 9.877, 12.544], [1.726, 7.044, 10.77], [3.967, 4.629, 5.208], [7.546, 1.38, 7.779], [0.984, 8.976, 9.08], [8.432, 9.757, 11.975], [3.644, 0.997, 6.69], [3.87, 9.921, 6.26], [9.304, 4.615, 6.251], [6.357, 6.166, 11.908], [1.226, 3.705, 5.5], [9.016, 5.856, 9.515], [9.335, 3.377, 11.488], [8.76, 9.914, 6.433], [3.258, 1.998, 5.444], [0.12, 10.188, 9.72], [9.596, 6.26, 15.658], [6.058, 2.112, 9.777], [9.055, 3.674, 13.018], [0.31, 1.101, 13.037], [2.073, 2.758, 8.367], [0.641, 1.274, 15.416], [3.232, 9.129, 22.97], [8.336, 3.726, 19.225], [8.487, 7.738, 21.056], [1.48, 8.014, 23.255], [1.602, 7.758, 21.126], [8.534, 10.469, 20.899], [5.018, 0.901, 14.806], [3.0, 2.825, 14.615], [8.483, 5.178, 20.877], [3.886, 6.45, 16.277], [3.408, 2.491, 19.171], [3.258, 1.112, 20.684], [3.233, 6.371, 20.681], [4.971, 2.48, 21.185], [10.23, 0.102, 24.358], [8.479, 4.199, 24.784], [4.978, 4.198, 24.792], [8.665, 8.256, 17.437], [8.482, 1.393, 24.733], [1.482, 9.453, 24.782], [4.83, 7.754, 21.029], [6.69, 7.748, 19.246], [1.383, 5.294, 20.297], [10.229, 9.129, 22.969], [8.478, 9.451, 24.784], [4.979, 6.642, 24.734], [3.231, 5.349, 24.36], [10.227, 1.352, 22.774], [3.232, 0.098, 24.361], [1.477, 6.643, 24.727], [8.354, 2.495, 21.078], [1.476, 1.394, 24.731], [10.138, 1.262, 20.658], [10.117, 6.325, 20.605], [3.222, 1.245, 16.686], [6.73, 0.1, 24.36], [3.232, 3.879, 22.969], [8.478, 2.763, 23.258], [6.764, 10.246, 19.076], [6.726, 3.88, 22.971], [3.232, 1.352, 22.778], [4.98, 9.45, 24.788], [1.645, 3.534, 19.155], [6.724, 6.603, 22.778], [5.025, 10.473, 20.911], [6.727, 9.131, 22.968], [1.668, 2.511, 21.085], [10.229, 6.601, 22.774], [8.478, 8.014, 23.258], [6.728, 5.348, 24.362], [1.494, 9.059, 19.449], [4.963, 5.197, 21.034], [8.395, 9.027, 19.334], [10.333, 7.876, 19.238], [5.118, 9.091, 19.388], [1.482, 4.201, 24.784], [3.231, 6.602, 22.777], [4.983, 1.393, 24.736], [1.343, 0.035, 20.766], [8.481, 6.64, 24.728], [5.057, 3.749, 19.6], [6.742, 6.32, 20.649], [10.231, 3.877, 22.969], [4.98, 8.012, 23.259], [1.481, 2.763, 23.257], [10.231, 5.349, 24.357], [1.0, 2.294, 17.604], [6.774, 1.091, 20.667], [1.244, 7.016, 17.009], [4.979, 2.762, 23.261], [6.728, 1.354, 22.776], [4.652, 2.265, 13.891], [2.046, 4.447, 17.142], [2.734, 6.131, 17.443], [1.745, 8.765, 13.902], [8.707, 6.119, 13.221], [0.154, 9.37, 14.351], [9.863, 1.245, 17.156], [9.788, 6.922, 17.372], [1.581, 2.771, 15.82], [10.255, 3.049, 19.672], [6.635, 4.976, 19.084], [9.504, 5.524, 18.567], [9.904, 0.15, 18.785], [3.928, 7.034, 12.242], [8.994, 0.518, 15.691], [3.182, 10.043, 16.818], [5.621, 3.514, 14.446], [1.651, 6.994, 13.382], [1.543, 9.583, 17.436], [6.605, 2.483, 19.193], [3.041, 7.533, 18.935], [3.539, 5.093, 18.969], [9.243, 4.808, 14.583], [3.274, 10.162, 19.168], [2.628, 2.05, 12.129], [0.304, 3.924, 15.05], [7.983, 4.167, 15.454], [2.964, 9.253, 15.176]]}, "structure_after_r2SCAN": {"cell_angstrom": [10.5, 10.5, 30.0], "elements": "O Si O Si O O O Si O O Si Si O O Si Si O Si O Si O O O O O O Si O O Si Si O Si O O O O O O O O O Si O Si Si Si Si O O O O O O O O Si Si O O O O Si Si O O Si O O O O Si O O Hf O Hf O O O O O O O Hf Hf O Hf O O O O O O O O O O O Hf O Hf O O O Hf Hf O Hf O Hf O O O O Hf O O O O O Hf Hf Hf O Hf O Hf O O O O O Hf Hf O Hf Hf Hf O Hf O Hf O Mo O Mo Ti O O Ti Ti Ti O O O O O O Mo O O O O O O Mo O O O O O", "tags": "1001101011100111000101100011100111001000000110010111100010001011001111101211211111111112221221112222222121112221222121212221111122212112222111221111111111111111111111111111", "positions_angstrom": [[5.973, 1.816, 12.378], [8.084, 5.656, 6.636], [2.458, 1.23, 7.832], [1.6, 0.798, 12.007], [4.388, 6.175, 9.916], [4.621, 7.228, 5.541], [2.576, 3.22, 9.807], [8.967, 0.831, 7.221], [5.034, 9.385, 17.127], [5.751, 8.268, 10.54], [2.047, 3.397, 11.32], [7.81, 8.662, 6.838], [7.625, 8.585, 8.471], [8.47, 6.95, 10.566], [2.459, 6.431, 12.078], [6.579, 9.215, 9.586], [8.011, 5.58, 8.265], [2.859, 3.557, 5.803], [8.404, 7.239, 6.309], [7.889, 6.785, 12.088], [5.014, 1.647, 7.279], [7.233, 10.351, 10.848], [0.458, 3.261, 11.222], [6.356, 9.006, 6.206], [0.539, 3.223, 8.001], [4.599, 8.04, 8.005], [6.9, 1.599, 11.12], [8.996, 4.5, 10.36], [7.781, 8.359, 12.473], [5.016, 5.669, 5.955], [3.93, 6.607, 8.431], [9.649, 9.579, 10.872], [1.232, 7.377, 9.273], [2.5, 4.804, 11.974], [9.648, 1.973, 6.272], [4.716, 5.544, 7.533], [1.159, 0.694, 10.432], [10.43, 6.488, 8.989], [6.643, 5.344, 5.871], [5.637, 10.237, 8.794], [2.336, 6.854, 8.189], [2.965, 3.714, 7.415], [6.07, 1.26, 8.426], [8.421, 2.101, 11.043], [5.153, 6.886, 11.156], [10.417, 3.417, 6.482], [4.815, 8.59, 6.475], [10.074, 0.413, 14.204], [9.85, 0.458, 8.515], [9.153, 2.567, 17.557], [8.672, 0.124, 13.232], [2.268, 9.883, 12.44], [1.746, 7.053, 10.763], [3.967, 4.629, 5.208], [7.546, 1.38, 7.779], [0.984, 8.976, 9.08], [8.463, 9.709, 11.971], [3.644, 0.997, 6.69], [3.87, 9.921, 6.26], [9.304, 4.615, 6.251], [6.395, 6.151, 11.858], [1.226, 3.705, 5.5], [9.014, 5.864, 9.516], [9.376, 3.373, 11.453], [8.76, 9.914, 6.433], [3.258, 1.998, 5.444], [0.127, 10.191, 9.708], [9.82, 6.298, 15.493], [6.071, 2.075, 9.812], [9.101, 3.58, 13.006], [0.314, 1.123, 12.897], [2.073, 2.758, 8.367], [1.039, 1.329, 15.202], [3.553, 9.298, 22.767], [8.661, 3.887, 19.062], [8.814, 7.904, 20.861], [1.801, 8.184, 23.053], [1.919, 7.943, 20.92], [8.872, 10.651, 20.674], [6.002, 1.902, 15.26], [3.522, 3.036, 14.517], [8.807, 5.342, 20.698], [4.174, 6.593, 16.062], [3.725, 2.66, 18.97], [3.581, 1.278, 20.482], [3.545, 6.561, 20.469], [5.287, 2.653, 20.982], [10.552, 0.271, 24.155], [8.8, 4.368, 24.582], [5.299, 4.368, 24.589], [8.996, 8.424, 17.234], [8.803, 1.562, 24.53], [1.803, 9.622, 24.579], [5.133, 7.934, 20.797], [7.019, 7.915, 19.056], [1.707, 5.465, 20.115], [10.55, 9.298, 22.766], [8.8, 9.62, 24.581], [5.301, 6.811, 24.532], [3.552, 5.518, 24.158], [10.548, 1.521, 22.571], [3.553, 0.267, 24.158], [1.798, 6.812, 24.524], [8.686, 2.665, 20.88], [1.797, 1.564, 24.528], [10.488, 1.442, 20.474], [10.444, 6.484, 20.414], [3.578, 1.32, 16.408], [7.051, 0.269, 24.158], [3.554, 4.048, 22.767], [8.799, 2.932, 23.056], [7.101, 10.41, 18.869], [7.047, 4.049, 22.768], [3.553, 1.521, 22.576], [5.302, 9.619, 24.585], [1.978, 3.722, 18.957], [7.046, 6.772, 22.576], [5.349, 10.648, 20.689], [7.049, 9.3, 22.766], [2.0, 2.682, 20.884], [10.551, 6.77, 22.571], [8.8, 8.184, 23.055], [7.05, 5.517, 24.16], [1.753, 9.264, 19.259], [5.282, 5.375, 20.84], [8.719, 9.17, 19.144], [10.647, 8.006, 19.038], [5.45, 9.266, 19.176], [1.804, 4.37, 24.581], [3.552, 6.771, 22.574], [5.304, 1.562, 24.534], [1.688, 0.215, 20.618], [8.802, 6.809, 24.525], [5.371, 3.935, 19.408], [7.064, 6.481, 20.457], [10.552, 4.046, 22.766], [5.301, 8.181, 23.056], [1.803, 2.932, 23.054], [10.552, 5.518, 24.154], [1.35, 2.421, 17.402], [7.099, 1.261, 20.46], [1.52, 7.183, 16.721], [5.3, 2.931, 23.058], [7.05, 1.523, 22.574], [5.262, 2.746, 13.994], [2.34, 4.617, 16.976], [3.008, 6.312, 17.228], [1.893, 8.797, 13.849], [8.79, 6.036, 13.142], [0.308, 9.414, 14.315], [10.259, 1.338, 17.034], [10.084, 7.055, 17.15], [1.952, 2.785, 15.627], [10.605, 3.24, 19.494], [6.97, 5.148, 18.901], [9.821, 5.671, 18.374], [10.377, 0.223, 18.648], [3.963, 7.056, 12.226], [9.28, 0.721, 15.587], [3.482, 10.122, 16.627], [5.994, 4.268, 13.999], [1.699, 7.021, 13.368], [1.83, 9.726, 17.22], [6.922, 2.663, 19.011], [3.284, 7.69, 18.693], [3.857, 5.278, 18.768], [9.481, 4.771, 14.512], [3.572, 10.311, 18.952], [2.612, 2.081, 12.096], [0.598, 3.946, 14.87], [8.334, 4.11, 15.522], [3.247, 9.328, 14.986]]}, "run_times": ["melt and quench of 2 cells with the learned potential PET-MAD, 64 runs (172 atoms): 2,129 to 6,232 s each on 4 vCPUs (AMD EPYC, Intel Xeon).", "r²SCAN relaxation, 128 runs (172 atoms): 163 to 1,168 s each on 16 vCPUs (AMD EPYC, Intel Xeon).", "HSE06 single point, 4 runs (172 atoms): 788 to 1,011 s each on 16 vCPUs (AMD EPYC)."]}